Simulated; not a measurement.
{"material": "amorphous SiO₂/largely crystalline HfO₂ with an oxide layer of 75% Sc and 25% P", "family": "dipole layers between amorphous silica and largely crystalline hafnia", "design": {"dopant": "P", "codopant": "Sc", "share": 75}, "added_cations_1e14_per_cm2": {"P": 1.81, "Sc": 5.44}, "method": "Learned potentials made this structure. NEP89 quenched the two films, and PET-MAD relaxed them, and then, with every mass set to 25 u, melted the middle of the stack at 5000 K, held it at 3200 K for 4.5 ps, cooled it to 1400 K in 9 ps and then to 100 K, and relaxed it. r²SCAN at 500 eV (PAW, Γ point, dipole correction) then relaxed it for up to 12 steps, towards 0.12 eV/Å. Atoms tagged 0 stayed where the potentials put them, and those tagged 2 moved as one body. The undoped stacks' and crystalline oxides' values were calculated beforehand in the DFT code, with the same PAW files. A threshold shift is the vacuum step of a blank, which is the same stack with a layer of HfO₂, less this stack's. In trials with P alone, no chain of bonds joined the silica to the hafnia in 3 of 16 cells. The shift of such a cell is that of two separate faces with the oxide between them, and not of a bonded gate stack.", "check_against_measurements": "This method missed its check: for six elements, differences between mean shifts were 0.32 V off, where 0.25 was allowed and predicting no change gives 0.44. That supports a large change's direction, and not its size. The other quantities are unchecked. No measured shift was compared for P. Measured with Sc alone, in other stacks: −0.05 V for a whole film of its oxide, with fixed charge taken out (Adachi et al., ECS Transactions 11(4), 157, 2007).", "limits": "There is no silicon channel, gate metal or fixed charge, and the layer was put at the interface by hand. The potentials have no explicit long-range electrostatics. PET-MAD's energies favour large dipoles more than r²SCAN's do, so it probably exaggerates differences between layers. The slab's free faces can set its gap. The melt's height is fixed by an assumed volume for each oxide, which the added thickness mostly repeats.", "note": "This is one small glass. Its step scatters from glass to glass by 0.6 to 1.2 V, depending on the layer, so only the mean of many is a prediction. A state's shares are as the DFT code divides it among the atoms, and another division would give other shares.", "zero_of_the_shifts": "The blank only adds HfO₂ to HfO₂, which should shift nothing, yet its vacuum step lies 0.26 ± 0.05 V from that of the stack with no layer, for an unknown cause. So the zero of these shifts is unsure by about that much, and those from the blank were mostly more negative than the measured ones. This layer's mean shift is negative from the blank and positive from the stack with no layer, so the calculation doesn't show which way it moves a threshold.", "threshold_shift_of_all_cells_V": {"mean": -0.219, "standard_error": 0.077, "cells": 128, "mean_from_the_stack_with_no_layer": 0.046}, "r2SCAN": {"vacuum_step_hafnia_less_silica_eV": -3.359, "slab_gap_eV": 3.042, "highest_filled_state_shares": {"Si": 0.04, "O": 0.95, "Hf": 0.0, "P": 0.0, "Sc": 0.01}, "lowest_empty_state_shares": {"Si": 0.0, "O": 0.4, "Hf": 0.6, "P": 0.0, "Sc": 0.0}, "threshold_shift_V": 1.743, "largest_force_left_eV_per_angstrom": 0.092, "dopants": {"P": {"effective_coordination_number": 3.9, "oxygen_bond_angstrom": 1.536, "share_of_its_oxygens_on_Si": 0.12, "share_of_its_oxygens_on_Hf": 0.5}, "Sc": {"effective_coordination_number": 4.17, "oxygen_bond_angstrom": 2.046, "share_of_its_oxygens_on_Si": 0.32, "share_of_its_oxygens_on_Hf": 0.5}}, "Si_O_Si_bridges": 44, "oxygens_on_one_Si": 8, "O_O_bonds": 0}, "structure_from_the_learned_potentials": {"cell_angstrom": [10.5, 10.5, 29.0], "elements": "Si O Si O O O O O O Si O O O O Si Si O Si O Si O O O O Si O Si Si O O Si O O Si Si Si O O O Si O Si O O O Si Si Si Si O O O O O O O O O O O Si Si O O Si O O Si O O O O Hf O O O O O O O O O O O Hf Hf Hf O Hf O O O O O Hf Hf O O Hf O Hf O O O Hf O O O O Hf Hf O O Hf O O O O Hf Hf O O Hf Hf O O Hf O O Hf O O O Hf Hf O O O Hf O Hf O Hf O O O O O P Sc Sc O O O O O O P Sc O Sc Sc O O O Sc", "tags": "1110101011001010111000011000011000001001101011011110011011100010000111001111212221121112122211122121222212112221222121112112111221111221122122221111111111111111111111", "positions_angstrom": [[3.398, 0.119, 13.621], [10.324, 1.067, 10.208], [2.28, 8.871, 11.56], [9.895, 1.526, 6.246], [6.18, 2.778, 12.525], [2.95, 8.216, 5.524], [3.414, 9.264, 12.692], [3.954, 6.67, 8.948], [7.353, 2.754, 14.893], [10.445, 0.589, 11.752], [7.539, 0.433, 5.477], [5.524, 9.154, 5.448], [1.561, 7.41, 11.76], [8.316, 4.594, 7.889], [6.327, 9.782, 10.932], [4.426, 3.384, 8.771], [1.957, 2.509, 10.587], [7.257, 4.29, 9.133], [1.141, 9.983, 11.684], [0.412, 2.685, 6.788], [1.203, 8.597, 7.435], [1.874, 0.763, 8.413], [1.94, 2.366, 6.372], [7.581, 5.416, 10.288], [8.46, 5.674, 11.669], [10.326, 4.081, 6.224], [7.068, 9.426, 5.919], [8.041, 10.284, 8.518], [0.317, 2.795, 8.417], [5.454, 8.663, 10.12], [2.015, 2.474, 12.243], [9.375, 7.399, 7.469], [2.1, 6.208, 7.018], [9.219, 7.242, 5.851], [4.06, 9.236, 6.178], [2.875, 1.327, 7.223], [0.563, 1.824, 12.637], [3.12, 4.274, 8.443], [8.546, 5.795, 5.526], [6.96, 3.751, 13.578], [6.626, 9.371, 12.441], [1.636, 7.568, 6.245], [7.688, 9.95, 10.027], [5.764, 4.244, 8.418], [7.231, 2.907, 10.053], [5.976, 2.358, 10.967], [8.265, 1.59, 6.354], [4.18, 8.276, 9.215], [0.601, 6.726, 10.612], [4.631, 3.043, 10.348], [5.684, 0.775, 10.858], [0.289, 7.352, 5.319], [3.415, 0.221, 6.179], [10.043, 5.682, 11.234], [2.914, 8.852, 10.066], [9.588, 9.929, 8.182], [8.186, 4.456, 12.763], [3.191, 1.415, 12.688], [8.224, 7.087, 12.371], [7.849, 1.303, 7.933], [10.303, 8.498, 8.232], [2.657, 5.803, 8.492], [1.488, 5.888, 9.575], [7.112, 9.356, 7.551], [8.732, 4.411, 6.345], [4.313, 8.902, 7.729], [8.168, 8.371, 5.317], [1.041, 1.778, 9.437], [2.275, 3.798, 13.126], [10.433, 7.964, 9.767], [4.19, 2.051, 7.869], [7.878, 3.098, 5.852], [4.067, 9.869, 18.432], [4.599, 0.401, 14.684], [0.556, 5.826, 19.882], [7.604, 5.794, 19.931], [0.633, 4.111, 23.682], [4.173, 3.075, 19.756], [4.135, 4.112, 23.682], [0.634, 9.361, 23.682], [9.386, 1.702, 21.673], [4.177, 0.565, 20.05], [0.556, 3.125, 19.668], [7.634, 9.36, 23.682], [7.662, 9.695, 18.021], [4.135, 4.506, 18.283], [5.851, 7.279, 19.523], [4.136, 9.36, 23.682], [2.433, 7.232, 19.605], [5.885, 9.677, 21.862], [5.883, 1.704, 21.673], [9.386, 9.677, 21.862], [9.469, 8.859, 18.245], [7.591, 8.306, 19.722], [0.709, 4.577, 18.144], [2.384, 8.21, 23.253], [4.131, 6.92, 23.62], [9.301, 3.488, 17.711], [9.386, 2.96, 23.255], [7.834, 7.966, 16.518], [4.135, 5.545, 22.152], [7.637, 4.111, 23.683], [7.637, 6.918, 23.623], [4.136, 1.67, 23.629], [9.424, 7.373, 19.649], [2.384, 4.429, 21.864], [4.132, 8.376, 19.884], [4.125, 5.81, 19.97], [9.386, 4.424, 21.86], [5.885, 2.96, 23.256], [9.386, 8.209, 23.253], [7.55, 0.535, 19.689], [0.635, 6.918, 23.626], [4.136, 0.298, 22.157], [2.379, 6.956, 21.669], [2.368, 6.0, 18.004], [0.636, 1.67, 23.628], [5.98, 3.427, 17.952], [7.582, 4.62, 18.282], [0.733, 9.872, 18.352], [2.387, 1.708, 21.674], [7.68, 3.099, 19.729], [9.393, 1.996, 19.528], [2.385, 2.962, 23.257], [0.619, 0.609, 20.037], [0.744, 8.396, 19.84], [2.356, 2.019, 19.575], [5.886, 4.428, 21.864], [5.886, 6.953, 21.67], [5.894, 1.96, 19.485], [5.738, 5.977, 17.892], [7.773, 5.518, 16.202], [4.198, 4.323, 16.193], [7.636, 0.295, 22.155], [0.634, 5.547, 22.152], [2.395, 0.636, 18.115], [5.785, 8.826, 18.019], [7.635, 1.668, 23.624], [0.636, 0.297, 22.156], [0.82, 9.294, 16.312], [7.637, 5.544, 22.153], [9.388, 6.953, 21.671], [5.885, 8.21, 23.252], [2.386, 9.681, 21.865], [9.293, 6.214, 17.909], [2.372, 3.433, 18.06], [10.41, 0.93, 15.275], [10.31, 9.181, 14.086], [0.586, 10.079, 14.993], [8.432, 8.906, 13.02], [1.673, 7.091, 16.274], [9.662, 0.858, 17.89], [9.984, 6.912, 15.637], [5.304, 0.924, 17.754], [3.229, 6.55, 15.219], [2.033, 10.411, 14.542], [9.058, 0.093, 12.292], [8.733, 6.73, 16.434], [5.361, 5.84, 15.668], [5.941, 4.895, 14.128], [5.837, 1.431, 15.794], [2.604, 4.608, 14.883], [2.481, 8.551, 17.942], [7.517, 0.502, 16.38], [1.099, 4.966, 16.139], [8.968, 1.884, 16.145]]}, "structure_after_r2SCAN": {"cell_angstrom": [10.5, 10.5, 29.0], "elements": "Si O Si O O O O O O Si O O O O Si Si O Si O Si O O O O Si O Si Si O O Si O O Si Si Si O O O Si O Si O O O Si Si Si Si O O O O O O O O O O O Si Si O O Si O O Si O O O O Hf O O O O O O O O O O O Hf Hf Hf O Hf O O O O O Hf Hf O O Hf O Hf O O O Hf O O O O Hf Hf O O Hf O O O O Hf Hf O O Hf Hf O O Hf O O Hf O O O Hf Hf O O O Hf O Hf O Hf O O O O O P Sc Sc O O O O O O P Sc O Sc Sc O O O Sc", "tags": "1110101011001010111000011000011000001001101011011110011011100010000111001111212221121112122211122121222212112221222121112112111221111221122122221111111111111111111111", "positions_angstrom": [[3.273, 0.059, 13.599], [10.25, 1.062, 10.154], [2.235, 8.865, 11.492], [9.895, 1.526, 6.246], [6.19, 2.602, 12.447], [2.95, 8.216, 5.524], [3.353, 9.237, 12.651], [3.954, 6.67, 8.948], [7.216, 2.701, 14.801], [10.388, 0.579, 11.685], [7.539, 0.433, 5.477], [5.524, 9.154, 5.448], [1.539, 7.407, 11.727], [8.316, 4.594, 7.889], [6.287, 9.758, 10.871], [4.426, 3.384, 8.771], [1.97, 2.409, 10.51], [7.256, 4.256, 9.104], [1.133, 10.022, 11.6], [0.412, 2.685, 6.788], [1.203, 8.597, 7.435], [1.874, 0.763, 8.413], [1.94, 2.366, 6.372], [7.561, 5.36, 10.27], [8.421, 5.619, 11.637], [10.326, 4.081, 6.224], [7.068, 9.426, 5.919], [8.041, 10.284, 8.518], [0.317, 2.795, 8.417], [5.449, 8.6, 10.107], [1.952, 2.425, 12.129], [9.375, 7.399, 7.469], [2.1, 6.208, 7.018], [9.219, 7.242, 5.851], [4.06, 9.236, 6.178], [2.875, 1.327, 7.223], [0.493, 1.83, 12.562], [3.12, 4.274, 8.443], [8.546, 5.795, 5.526], [6.87, 3.667, 13.455], [6.557, 9.393, 12.4], [1.636, 7.568, 6.245], [7.685, 9.918, 10.028], [5.764, 4.244, 8.418], [7.222, 2.856, 10.0], [5.96, 2.289, 10.875], [8.265, 1.59, 6.354], [4.172, 8.264, 9.195], [0.575, 6.708, 10.595], [4.621, 3.043, 10.347], [5.609, 0.724, 10.713], [0.289, 7.352, 5.319], [3.415, 0.221, 6.179], [10.014, 5.682, 11.253], [2.902, 8.858, 10.024], [9.588, 9.929, 8.182], [8.131, 4.399, 12.735], [3.081, 1.411, 12.755], [8.085, 7.017, 12.32], [7.849, 1.303, 7.933], [10.303, 8.498, 8.232], [2.657, 5.803, 8.492], [1.472, 5.876, 9.567], [7.112, 9.356, 7.551], [8.732, 4.411, 6.345], [4.313, 8.902, 7.729], [8.168, 8.371, 5.317], [0.998, 1.733, 9.393], [2.172, 3.839, 12.839], [10.41, 7.958, 9.77], [4.19, 2.051, 7.869], [7.878, 3.098, 5.852], [3.685, 9.491, 18.1], [4.44, 0.323, 14.69], [0.21, 5.543, 19.537], [7.224, 5.477, 19.525], [0.256, 3.778, 23.31], [3.832, 2.727, 19.325], [3.758, 3.779, 23.31], [0.257, 9.028, 23.31], [9.009, 1.369, 21.301], [3.804, 0.228, 19.699], [0.222, 2.854, 19.377], [7.258, 9.027, 23.31], [7.063, 9.395, 17.636], [3.726, 4.169, 17.892], [5.431, 6.892, 19.152], [3.759, 9.027, 23.31], [2.023, 6.898, 19.242], [5.508, 9.345, 21.49], [5.506, 1.372, 21.301], [9.009, 9.344, 21.49], [8.981, 8.825, 18.056], [7.103, 8.004, 19.352], [0.34, 4.305, 17.821], [2.007, 7.877, 22.881], [3.754, 6.587, 23.248], [8.966, 3.3, 17.405], [9.009, 2.628, 22.883], [7.526, 7.807, 16.212], [3.758, 5.212, 21.78], [7.26, 3.778, 23.311], [7.26, 6.586, 23.251], [3.759, 1.338, 23.257], [8.996, 7.192, 19.299], [2.008, 4.096, 21.492], [3.738, 8.043, 19.558], [3.756, 5.459, 19.618], [9.009, 4.092, 21.488], [5.508, 2.627, 22.884], [9.009, 7.876, 22.882], [7.246, 0.236, 19.385], [0.258, 6.586, 23.254], [3.76, -0.035, 21.785], [2.002, 6.623, 21.297], [2.062, 5.652, 17.669], [0.259, 1.337, 23.256], [5.657, 2.952, 17.468], [7.184, 4.294, 17.873], [0.343, 9.608, 18.008], [2.01, 1.375, 21.302], [7.3, 2.805, 19.351], [9.066, 1.728, 19.179], [2.008, 2.629, 22.885], [0.274, 0.316, 19.708], [0.354, 8.098, 19.467], [1.989, 1.699, 19.204], [5.509, 4.095, 21.492], [5.509, 6.62, 21.298], [5.582, 1.608, 19.155], [5.36, 5.554, 17.541], [7.436, 5.356, 15.934], [3.89, 4.021, 15.836], [7.259, -0.038, 21.783], [0.258, 5.214, 21.781], [2.081, 0.306, 17.771], [5.292, 8.31, 17.575], [7.258, 1.336, 23.252], [0.26, -0.036, 21.784], [0.443, 9.008, 16.026], [7.26, 5.211, 21.781], [9.011, 6.62, 21.299], [5.508, 7.877, 22.88], [2.009, 9.348, 21.493], [9.036, 6.098, 17.552], [1.97, 3.092, 17.663], [10.121, 0.587, 14.88], [10.4, 8.844, 13.693], [0.435, 9.811, 14.694], [8.359, 8.839, 12.878], [1.265, 6.85, 15.923], [9.618, 0.79, 17.511], [9.596, 6.731, 15.224], [5.203, 0.368, 17.548], [2.891, 6.304, 14.984], [1.915, 10.257, 14.531], [9.028, 0.079, 12.284], [8.407, 6.553, 16.102], [4.977, 5.662, 15.344], [5.748, 4.767, 13.888], [5.671, 1.439, 15.703], [2.262, 4.377, 14.663], [2.093, 8.204, 17.596], [7.327, 0.367, 16.168], [0.676, 4.76, 15.838], [8.806, 1.667, 15.814]]}, "run_times": ["melt and quench of 2 cells with the learned potential PET-MAD, 64 runs (166 atoms): 2,189 to 5,757 s each on 4 vCPUs (AMD EPYC, Intel Xeon).", "r²SCAN relaxation, 128 runs (166 atoms): 149 to 872 s each on 16 vCPUs (AMD EPYC, Intel Xeon).", "HSE06 single point, 4 runs (166 atoms): 520 to 951 s each on 16 vCPUs (AMD EPYC, Intel Xeon)."]}